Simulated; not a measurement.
{"step": "SiCl3CH3* → CH3* + SiCl3*", "face": "C54-TiSi₂(111)", "about": "Part of a network of reactions for the thermal atomic layer deposition of TiSi2 on itself. The slab was cut from the crystal at rev-vdW-DF2's lattice (a = 4.805, b = 8.267, c = 8.541 Å), and is 6.9 Å thick, with its lowest 42% of atoms held and Si outermost. In rev-vdW-DF2 it had the lowest surface energy of 26 endings of 9 low-index faces that aren't polar, each in its smallest cell, at chemical potentials midway between those of the film's equilibria with its two neighbouring solids. In rev-vdW-DF2's tests of this slab with Cl, CO and an adatom, a finer k-mesh than the energies' moved an energy of adsorption by up to 0.01 eV (1.1%), a wider cell (where the site was the same) by 0.006 eV (0.5%), and more held layers by 0.04 eV (3.5%), where the percentages are of those energies' mean size. The film is taken to be this form of the crystal, though it may grow in another, or be amorphous.", "method": "Plane-wave PAW DFT in our DFT code. rev-vdW-DF2 made the structures and vibrations, from starts that learned potentials proposed, and r²SCAN+rVV10, optB88-vdW and RPBE are single points on those structures. optB88-vdW is close kin to rev-vdW-DF2, so their agreement shows little, and RPBE has no dispersion, so it binds large fragments too weakly. A star marks what is adsorbed. Each fragment is alone in its cell on a clean face, where a film that grows is crowded and rough. Energies are electronic, with no zero-point energy unless they say so. The slab is Ti24Si48, with its lowest 30 atoms held, in a cell of 1.36 nm² by 25 Å, with a dipole correction. Its k-mesh is 2×2 shifted for structures and 3×3 for energies, which are extrapolated from a Gaussian smearing of 0.2 eV. Each energy had a search for lower electronic states. rev-vdW-DF2's also tested for a magnet, and the other methods have spin only where it found one. Wavenumbers are with the slab held still, so by the reduced mass the stretch of a bond to one of its atoms is too low, by up to about half where that atom is much the lighter. Reactants and products are each at their lowest found, and apart, from runs that aren't among those timed here. For a metal complex that any cycle doses, a whole silane, H2, O2, O3 and N2O, that is only among the forms in which it lands from the gas. Free molecules and solids were relaxed in rev-vdW-DF2 too, in cells and meshes of their own, and each method has one cutoff for them and the slab. Atoms count as bonded within 1.22 times the sum of their covalent radii plus 0.1 Å, and hollows of different stacking aren't told apart.", "search": "The learned potential PET-MAD began 36 scans and 80 guesses with the bonds half made, and refined the lowest, which it also tried at 24 other places. Another learned potential climbed from 32 copies of the lowest tops. DFT tried 3 of the lowest paths, and a lower one may exist. Moves between sites and conformers are taken to be faster than the step. One calculator jumped between all these structures, which is the likely cause of any warning on its trajectory's energy.", "known_errors": ["Against 15 barriers of small molecules on Ru, Rh, Ir and NiAl, derived from measurements (three are those of functionals that match molecular beams, one of them RPBE), the mean absolute error was 0.41 eV (46% of the mean size) in rev-vdW-DF2, 0.50 (55%) in r²SCAN+rVV10, 0.35 (39%) in optB88-vdW and 0.16 (18%) in RPBE. On average rev-vdW-DF2 put the 7 from the gas 0.56 eV (77%) too low, the 5 splittings on the surface 0.29 eV (31%) too low and the 3 recombinations 0.28 eV (22%) too high. In rev-vdW-DF2, 29 differences between them of over 0.2 eV (0.87 on average) were 58% off, and 86% had the right sign. So rev-vdW-DF2 missed our pass mark (0.2 eV and 25%, with differences under 50% off and 85% right in sign). RPBE met it. Trends between faces are barely tested. No measured case had a halogen, a precursor or a large ligand, or was on Mo or a silicide.", "A random 162 steps were searched again on PET-MAD alone, about three times as hard and from another seed. In rev-vdW-DF2 its top was over 0.1 eV lower (about 14% of a typical barrier) in 24, and that much higher in 11. Only 10 of the lower ones were converged saddles that lead to the products, and those were at most 0.5 eV lower.", "As a test of the program alone, VASP made r²SCAN+rVV10 single points on the same structures for 1099 steps of smaller fragments without spin. Its barriers differed from our DFT code's by a mean 0.004 eV (0.6% of their mean size), and by at most 0.03."], "outcome": "The top is a saddle that was converged on DFT's forces, with a negative curvature along its mode. DFT relaxations from its two sides gave the structures before and after it. Those could stop at 0.05 eV/Å, so either may be a shelf and no true minimum.", "top_above_the_reactants_eV": {"r²SCAN+rVV10": 2.48, "optB88-vdW": 2.26, "RPBE": 2.37}, "top_above_the_free_molecule_eV": {"r²SCAN+rVV10": 2.08, "optB88-vdW": 1.75, "RPBE": 2.58, "signs": "agree"}, "reaction_energy_eV": {"rev-vdW-DF2": -0.2, "r²SCAN+rVV10": -0.11, "optB88-vdW": -0.09, "RPBE": 0.31, "range": "0.51 eV, 287% of their mean size (0.11 eV without RPBE)", "signs": "differ, but only by RPBE's"}, "rates": {"about": "By transition-state theory, at kT/h over the highest in free energy of the top and the two sides, with no tunnelling, diffusion or count of equivalent paths. Where two fragments meet, a constant is per site, and is to be multiplied by both coverages. The adsorbate's atoms vibrate harmonically on a rigid slab, with imaginary modes and those under 50 cm⁻¹ raised to that, which understates the entropy of what is loosely bound.", "°C": [200, 300, 400], "forward": {"rev-vdW-DF2_zero_point_change_to_the_top_eV": -0.08, "rev-vdW-DF2_prefactor_over_the_top_at_300_°C_per_s": "7.1e+12", "log10_rate_constant_per_s": {"rev-vdW-DF2": [-9.9, -5.9, -3.0], "r²SCAN+rVV10": [-12.8, -8.3, -5.1], "optB88-vdW": [-10.4, -6.3, -3.4], "RPBE": [-11.6, -7.3, -4.2], "range": [2.9, 2.4, 2.1], "range_without_RPBE": [2.9, 2.4, 2.1]}}, "backward": {"rev-vdW-DF2_zero_point_change_to_the_top_eV": -0.03, "rev-vdW-DF2_prefactor_over_the_top_at_300_°C_per_s": "3.0e+13", "log10_rate_constant_per_s": {"rev-vdW-DF2": [-11.9, -7.4, -4.3], "r²SCAN+rVV10": [-13.9, -9.0, -5.7], "optB88-vdW": [-11.2, -6.8, -3.8], "RPBE": [-8.1, -4.3, -1.6], "range": [5.8, 4.7, 4.1], "range_without_RPBE": [2.7, 2.2, 1.9]}}, "from_the_gas": {"about": "Of an ideal gas that is trapped at every collision, and then either leaves or takes this step, on 15 sites a nm².", "collisions_per_site_and_s_at_10_Pa": [6600.0, 6000.0, 5500.0], "log10_chance_per_collision": {"rev-vdW-DF2": [-22.4, -18.9, -16.5], "r²SCAN+rVV10": [-25.3, -21.3, -18.5], "optB88-vdW": [-21.8, -18.4, -16.0], "RPBE": [-30.5, -25.6, -22.2], "range": [8.7, 7.2, 6.2], "range_without_RPBE": [3.5, 2.9, 2.5]}}}, "in_rev-vdW-DF2": {"apart": {"SiCl3CH3*": "no bond to the slab", "CH3*": "C to 1 Si", "SiCl3*": "Si to 1 Si and 1 Ti"}, "along_the_path": {"before": {"eV_against_the_top_on_the_structures_mesh": -2.17, "parting_C1–Si5_Å": 1.85, "bonded": "no bond to the slab"}, "top": {"eV_against_the_top_on_the_structures_mesh": 0.0, "parting_C1–Si5_Å": 2.68, "bonded": "C to 1 Si"}, "after": {"eV_against_the_top_on_the_structures_mesh": -0.61, "parting_C1–Si5_Å": 3.88, "bonded": "C to 1 Si; Cl to 1 Si"}}, "at_the_top": {"bonds_to_the_slab_Å": {"C1–Si(s)": [2.12]}, "own_bonds_Å": {"C1–H2": 1.09, "C1–H3": 1.09, "C1–H4": 1.12, "Si5–Cl6": 2.1, "Si5–Cl7": 2.08, "Si5–Cl8": 2.1}, "bader_charge_e": -0.52, "bader_charges_e": {"C1": -0.5, "H2": 0.07, "H3": 0.07, "H4": -0.01, "Si5": 2.0, "Cl6": -0.73, "Cl7": -0.7, "Cl8": -0.72}, "work_function_eV": {"clean": 4.68, "with_it": 5.0}, "largest_move_of_a_slab_atom_Å": 0.12, "wavenumbers_cm-1": "262i 14 18 29 36 48 73 146 149 189 199 221 266 389 494 517 807 830 1032 1262 1353 2676 3008 3110", "structure_Å": "C1 0.00 0.00 1.61; H2 1.00 -0.29 1.93; H3 -0.56 0.67 2.27; H4 -0.63 -0.85 1.25; Si5 -0.57 -1.74 3.56; Cl6 -0.03 -3.57 2.69; Cl7 0.07 -1.77 5.54; Cl8 -2.67 -1.70 3.58; Si(s) 0.48 1.39 0.07"}}, "notes": ["SiCl3CH3* is taken as it lands from the gas, with no full bond from its Si to the slab. A form with one may be much lower, and may be the one in which it lands on another face.", "In RPBE the reactant lies above the free molecule at this structure, so that method's rates here mean little."], "run_times": ["a search for a fragment's poses with the learned potential PET-MAD (80 atoms): 526 s on 16 vCPUs (AMD EPYC).", "a search for a step's saddles with the learned potential PET-MAD (80 atoms): 3,084 s on 16 vCPUs (AMD EPYC).", "rev-vdW-DF2 search for a saddle and its ends in our DFT code, with the learned potential PET-MAD choosing the steps, 2 runs (80 atoms): 726 to 1,986 s each on 16 vCPUs (AMD EPYC).", "rev-vdW-DF2 relaxation of a slab in our DFT code (72 atoms): 25 s on 16 vCPUs (AMD EPYC).", "rev-vdW-DF2 single point on a slab in our DFT code, with a search for lower electronic states, 3 runs (72 to 80 atoms): 14 to 364 s each on 16 vCPUs (AMD EPYC).", "r²SCAN+rVV10 single point on a slab in our DFT code, with a search for lower electronic states, 2 runs (72 to 80 atoms): 85 to 231 s each on 16 vCPUs (AMD EPYC).", "optB88-vdW single point on a slab in our DFT code, with a search for lower electronic states, 2 runs (72 to 80 atoms): 27 to 61 s each on 16 vCPUs (AMD EPYC).", "RPBE single point on a slab in our DFT code, with a search for lower electronic states, 2 runs (72 to 80 atoms): 19 to 47 s each on 16 vCPUs (AMD EPYC).", "searches for saddles and their ends with a learned potential, and not DFT (80 atoms): 10 s on one shared H100.", "rev-vdW-DF2 force constants of an adsorbate by finite differences in our DFT code, 2 runs (80 atoms): 494 to 527 s each on 16 vCPUs (AMD EPYC, Intel Xeon)."]}